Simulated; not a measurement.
{"material": "A free film of hexagonal (P-3m1) La2O3 with (10-10) faces, 4 layers of cations thick, in a 2×1 cell, at its crystal's own lattice, with 5 × (H2O taken up) on each face of the cell", "series": ["A free film of hexagonal (P-3m1) La2O3 with (10-10) faces, 4 layers of cations thick, in a 2×1 cell, at its crystal's own lattice, with n × (H2O taken up) on each face of the cell. What changes is the number n.", "A free film of hexagonal (P-3m1) La2O3 with (10-10) faces, 4 layers of cations thick, in a 2×1 cell, at its crystal's own lattice, with both faces ended alike. What changes is the ending."], "method": "Plane-wave PAW DFT in VASP 6.6.1, with static nuclei and a 600 eV cutoff, on a neutral periodic film of La16O34H20 with 14 Å of vacuum and a dipole correction. It was cut from the crystal's r²SCAN+rVV10 structure (indexed on a cell of 3.927, 3.927 and 6.079 Å at 90.0°, 90.0° and 120.0°), with a face of 7.855 × 6.079 Å at 90.0°. Energies are on a 1×2 k-mesh that is shifted off Γ. Levels are on a 2×2 one with Γ, which can miss a band's edge, and so are HSE06's energies, as differences from r²SCAN+rVV10's. One-shot HSE06 is HSE06's energy and levels on r²SCAN+rVV10's orbitals, without self-consistency. There is no vibrational energy, substrate or electrode. The learned potential PET-MAD, with an electrostatic term of ours, relaxed 1262 arrangements of a face on 1 cut of the crystal, with the inside held, and then 48 whole films. With its steps, r²SCAN+rVV10 relaxed 5 structures, and this is the lowest that keeps the phase. The others ended +0.00, +0.00, +0.06 and +0.15 eV from it. No larger cell was searched, and no other phase unless the film fell into it. Its cations were cut only as they can be in the face's smallest cell. Every atom was free, with no symmetry. The other functionals' values are single points on that structure and on its crystal's. By our own marks, a film keeps its phase if at most a twentieth of its middle layers' bonds break, as few are new, and as vectors they lie within 0.35 Å of the crystal's on average. A bond that moves by over 1.2 Å counts as broken.", "known_errors": ["r²SCAN+rVV10's adsorption energies of water, with no vibrations, against 10 heats measured on oxides' powders: 39% off on average (our mark is 25%), and 10 are too large in size; the changes between them are 59% off (mark 50%), and 26 of 33 go the right way. This missed our marks.", "r²SCAN+rVV10's adsorption energies of water and ammonia, with no vibrations, against 6 from thermal desorption off single faces of TiO2 and MgO: 24% off on average (our mark is 25%), and 5 are too large in size; the changes between them are 40% off (mark 50%), and 6 of 6 go the right way. This met our marks.", "r²SCAN+rVV10's surface energies with water, against 7 measured on powders: 62% off on average (our mark is 25%), and 0 are too large in size; the changes between them are 92% off (mark 50%), and 13 of 17 go the right way. This missed our marks.", "The crystals' ionisation energies in HSE06, one-shot or self-consistent, against 9 from photoemission on oxides and GaN: 7% off on average (our mark is 10%), and 3 are too large in size; the changes between them are 71% off (mark 50%), and 24 of 27 go the right way. This missed our marks.", "A search with twice the effort, from another seed, found a lower form, by over 0.02 J/m², in 3 of 34 films with an ending or moved ions that keep their phase. The largest gain was 0.09 J/m², or 8% of their mean surface energy.", "The records give the forms so found, but a film with no such start may have missed as much.", "With hydrogen on the faces, the levels depend on which of several nearly tied arrangements is lowest. In 33 of our first 94 watered films with several forms, those within 0.1 eV of each other differed by over 0.5 eV in the vacuum's step, and by up to 1.9 eV, or 30% of an ionisation energy.", "In PBEsol, Quantum ESPRESSO's energies for each area differ from VASP's by 1.1% on average, in 82 of our bare films.", "On average over the 28 of our bare La2O3 films that had both, one-shot HSE06 differs from self-consistent HSE06 by 0.1% in the energy for each area, +0.13 eV (+2.4%) in the ionisation energy and +0.15 eV (+3.5%) in the gap."], "doubts": ["Some of these results are doubtful; see the notes after them."], "thickness_at_the_crystal's_density_nm": 1.36, "r²SCAN+rVV10_phase": "Of the 72 bonds that its middle has as cut, it has broken 2, and it has made 0 new. As vectors they lie 0.12 Å from the crystal's. The coordination there is 6.1. So it keeps its phase.", "energies": {"about": "The film's energy over that of its crystal and the gases, for the area of its two faces, so it's their mean. The cell takes up 10 H2O, as free molecules at 0 K.", "surface_energy_J_per_m2": {"r²SCAN+rVV10": -1.145, "r²SCAN": -1.101, "PBEsol": -0.968, "LDA": -1.393, "one-shot HSE06": -0.895}, "the_compound's_usual_phase": "hexagonal (P-3m1)", "the_film's_energy_over_that_phase's_crystal_and_the_gases_meV_per_cation": {"r²SCAN+rVV10": -426.6, "r²SCAN": -410.2, "PBEsol": -360.5, "LDA": -518.9, "one-shot HSE06": -333.4}, "coverage": "10.47 × (H2O taken up) per nm²", "energy_of_the_change_from_the_bare_film_eV": {"for": "each (H2O taken up)", "r²SCAN+rVV10": -1.663, "r²SCAN": -1.51, "PBEsol": -1.402, "LDA": -1.778, "one-shot HSE06": -1.325, "methods_agree_on_the_sign": "yes"}}, "r²SCAN+rVV10_stress": {"about": "The film's stress beyond its crystal's, as the mean of its two faces. It's positive where a face would shrink, and x is along the cell's first axis.", "surface_stress_N_per_m": {"xx": 2.19, "yy": -1.05, "xy": -0.18}}, "levels_eV": {"the_top's_vacuum_over_the_bottom's": {"r²SCAN+rVV10": 0.0, "r²SCAN": 0.0, "PBEsol": 0.0, "LDA": 0.0}, "about_the_edges": "Against the vacuum beside each face. The film's own edges are its last filled and first empty levels, wherever in the film they lie. The crystal's edges are those of the bulk, placed by the mean potential at the middle layers' cations, so they leave out surface states and confinement.", "the_film's_own_edges": {"r²SCAN+rVV10": {"top": {"ionisation_energy": 5.51, "electron_affinity": 1.3}, "bottom": {"ionisation_energy": 5.51, "electron_affinity": 1.3}, "gap": 4.21}, "one-shot HSE06": {"top": {"ionisation_energy": 6.21, "electron_affinity": 1.12}, "bottom": {"ionisation_energy": 6.21, "electron_affinity": 1.12}, "gap": 5.09}}, "the_crystal's_edges": {"r²SCAN+rVV10": {"top": {"ionisation_energy": 5.51, "electron_affinity": 1.28}, "bottom": {"ionisation_energy": 5.51, "electron_affinity": 1.28}, "gap": 4.24}, "one-shot HSE06": {"top": {"ionisation_energy": 6.23, "electron_affinity": 0.8}, "bottom": {"ionisation_energy": 6.23, "electron_affinity": 0.79}, "gap": 5.44}}, "change_in_the_crystal's_ionisation_energy_from_the_bare_film_as_the_faces'_mean": {"r²SCAN+rVV10": -0.04, "one-shot HSE06": -0.04, "methods_agree_on_the_sign": "too close to tell"}}, "r²SCAN+rVV10_structure": {"about": "Coordinations are Hoppe's effective ones, with their weighted bond lengths. An anion's charge is Bader's, with its hydrogens'. A face's anions are those down to 1.2 Å under its outer layer of cations. As cut, each layer has cations at more than one height, and the spacings are between the layers' mean heights, not between single planes.", "space_group_within_0.05_A": "P-1", "its_cut_leaves_two_like_faces": true, "the_crystal": {"coordination": 6.0, "bond_A": 2.45, "bader_charge_e": 2.08, "anions": ["4 O on 4 cations at 2.38 Å, -1.36 e", "2 O on 6 cations at 2.71 Å, -1.43 e"]}, "layers_of_cations_from_the_top": {"coordination": [7.2, 6.1, 6.1, 7.2], "bond_A": [2.526, 2.448, 2.448, 2.526], "bader_charge_e": [2.16, 2.1, 2.1, 2.16]}, "spacings_between_them_A": [3.49, 3.411, 3.49], "their_changes_from_the_crystal's_percent": [2.6, 0.3, 2.6], "each_face's_anions_and_any_foreign_ones_inside": {"top": ["1 O on 4 cations at 2.36 Å, -1.34 e", "4 OH on 2 cations at 2.53 Å, -0.75 e", "2 OH on 4 cations at 2.74 Å, -0.75 e", "2 OH on 5 cations at 2.72 Å, -0.77 e", "1 OH2 on 1 cation at 2.73 Å, -0.03 e"], "bottom": ["1 O on 4 cations at 2.36 Å, -1.34 e", "4 OH on 2 cations at 2.53 Å, -0.75 e", "2 OH on 4 cations at 2.74 Å, -0.75 e", "2 OH on 5 cations at 2.73 Å, -0.77 e", "1 OH2 on 1 cation at 2.73 Å, -0.03 e"]}, "cell_A": [[7.855, 0.0, 0.0], [0.0, 6.079, 0.0], [0.0, 0.0, 31.2]], "fractional_positions": {"H": "0.3525 0.4270 0.7762; 0.1515 0.4240 0.7760; 0.4993 0.1007 0.7721; 0.0018 0.0857 0.7681; 0.7012 0.7876 0.7397; 0.2460 0.7703 0.7319; 0.9793 0.6184 0.7084; 0.4910 0.6187 0.7083; 0.0223 0.9243 0.6835; 0.4710 0.9275 0.6828; 0.2790 0.0726 0.3172; 0.7276 0.0758 0.3165; 0.2589 0.3812 0.2916; 0.7706 0.3817 0.2915; 0.5039 0.2297 0.2681; 0.0487 0.2125 0.2602; 0.7480 0.9143 0.2318; 0.2507 0.8993 0.2278; 0.5982 0.5757 0.2239; 0.3972 0.5729 0.2238", "O": "0.2514 0.5189 0.7711; 0.5033 0.2222 0.7523; 0.0065 0.2202 0.7518; 0.7717 0.8389 0.7166; 0.2623 0.8615 0.7069; 0.5100 0.5192 0.6847; 0.0001 0.5210 0.6844; 0.9932 0.0147 0.6589; 0.5115 0.0155 0.6587; 0.7504 0.3321 0.6289; 0.2498 0.3429 0.6265; 0.5067 0.6411 0.5917; 0.9928 0.6417 0.5917; 0.2496 0.9793 0.5579; 0.7502 0.0094 0.5522; 0.4965 0.3505 0.5180; 0.0031 0.3543 0.5177; 0.7468 0.6458 0.4823; 0.2534 0.6497 0.4820; 0.9997 0.9907 0.4477; 0.5003 0.0210 0.4420; 0.7572 0.3585 0.4083; 0.2434 0.3591 0.4083; 0.5001 0.6573 0.3735; 0.9996 0.6681 0.3710; 0.2383 0.9845 0.3412; 0.7569 0.9855 0.3411; 0.7499 0.4791 0.3156; 0.2400 0.4807 0.3152; 0.4877 0.1384 0.2931; 0.9782 0.1612 0.2833; 0.7433 0.7798 0.2481; 0.2466 0.7778 0.2476; 0.4983 0.4809 0.2289", "La": "0.7540 0.2332 0.7028; 0.2520 0.2574 0.7000; 0.7501 0.7164 0.6354; 0.2481 0.7297 0.6277; 0.5038 0.2381 0.5899; 0.9962 0.2395 0.5896; 0.5007 0.7519 0.5201; 0.9994 0.7550 0.5189; 0.7505 0.2453 0.4811; 0.2493 0.2483 0.4799; 0.7539 0.7606 0.4103; 0.2461 0.7621 0.4101; 0.5020 0.2705 0.3723; 0.9999 0.2837 0.3645; 0.4980 0.7426 0.2999; 0.9959 0.7670 0.2971"}}, "notes_on_the_results": {"doubts": ["The bare film that its change counts from is only metastable, 0.11 J/m² over one that has left the phase, in r²SCAN+rVV10."]}, "run_times": ["a crystal's r²SCAN+rVV10 relaxation in VASP, with steps from PET-MAD (5 atoms): 461 s on 8 vCPUs (AMD EPYC).", "a search of the faces with the learned potential PET-MAD, 5 runs (20 to 70 atoms): 148 to 880 s each on 16 vCPUs (AMD EPYC, Intel Xeon).", "a film's r²SCAN+rVV10 relaxation in VASP, with steps from PET-MAD, 7 runs (20 atoms): 701 to 2,282 s each on 8 vCPUs (AMD EPYC, Intel Xeon).", "a film's r²SCAN+rVV10 relaxation in VASP, with steps from PET-MAD, 13 runs (70 atoms): 700 to 2,454 s each on 16 vCPUs (AMD EPYC, Intel Xeon).", "relaxations with the learned potential PET-MAD (70 atoms): 56 s on 8 vCPUs (AMD EPYC).", "a film's single points in VASP, in r²SCAN+rVV10, r²SCAN, PBEsol and the LDA, with Bader's charges by critic2 (70 atoms): 3,257 s on 16 vCPUs (AMD EPYC).", "a film's one-shot HSE06 single point in VASP, after one in r²SCAN+rVV10, 2 runs (20 to 70 atoms): 379 to 1,848 s each on 16 vCPUs (AMD EPYC).", "a crystal's single points in VASP, in r²SCAN+rVV10, r²SCAN, PBEsol and the LDA, with Bader's charges by critic2, 3 runs (5 to 10 atoms): 144 to 224 s each on 8 vCPUs (AMD EPYC, Intel Xeon).", "a crystal's one-shot HSE06 single point in VASP, after one in r²SCAN+rVV10, 3 runs (5 to 10 atoms): 145 to 194 s each on 8 vCPUs (AMD EPYC).", "a film's single points in VASP, in r²SCAN+rVV10, r²SCAN, PBEsol and the LDA, with Bader's charges by critic2 (20 atoms): 649 s on 8 vCPUs (AMD EPYC).", "a film's HSE06 single point in VASP, after one in r²SCAN+rVV10 (20 atoms): 2,860 s on 16 vCPUs (Intel Xeon).", "a crystal's HSE06 single point in VASP, after one in r²SCAN+rVV10 (5 atoms): 1,487 s on 16 vCPUs (AMD EPYC).", "a molecule's r²SCAN+rVV10 relaxation in VASP, and its single points in the other functionals (3 atoms): 457 s on 16 vCPUs (AMD EPYC)."]}